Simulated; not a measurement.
{"material": "ZnO with Sr on 16.7% of the cation sites, stress-free", "wanted": "its permittivity, stiffness and piezoelectric constants", "series": ["ZnO with 8 X on cation sites, in a cell of 48 formula units, stress-free: the element X changes", "ZnO with n Sr on cation sites, in a cell of 48 formula units, stress-free: the number n changes"], "method": "Plane-wave PAW DFT in our DFT code, at 0 K, in a neutral periodic cell of 48 formula units, Zn40Sr8O48, with a smooth cutoff centred at 570 eV (510 in HSE06). Structures were searched with the learned potential PET-MAD, and relaxed on the forces of r²SCAN+rVV10. The cations are in one fixed quasi-random arrangement. The cell's a and c are relaxed, and it keeps its hexagonal shape. Values in r²SCAN, PBEsol, LDA and HSE06 are each relaxed again in that functional, on its own lattice. Gaps are between the last filled and the first empty level on four k-points that include Γ, after a search for lower electronic states. Optical permittivities and Born charges are by perturbation theory, on k-points that our DFT code refines. The ions' harmonic response, the stiffness and the Berry phases are by finite differences on a shifted 2×2×2 k-mesh, and in HSE06 on those four points.", "definitions": "Permittivities are relative and at fixed strain, stiffnesses are at fixed field, and piezoelectric constants are the proper ones. All are those of one domain, with no part from moving walls, hopping defects or a change of phase. Axis 3 is c, from a cation to the anion that it bonds along c, and the tensors are averaged about it. d33f = e33/C33 and e31f = e31 − e33·C13/C33 are a clamped film's, kt² = e33²/(e33² + ε₀·ε33·C33), and the sound speed is the longitudinal one at open circuit. The effective polar frequency is that at which one vibration with all the Born charges' strength would give the ions' part of the permittivity. The shifts are means along axis 3, for a field or a strain along it, and linearity is tested only there. Coordinations are Hoppe's effective ones.", "known_errors": ["Mean errors of r²SCAN+rVV10 against measurements at room temperature, with marks that were set beforehand: undoped wurtzites' stiffness, 5% on 15 values (mark 10%); undoped wurtzites' piezoelectric constants, 17% on 6 values (mark 20%); undoped wurtzites' static permittivity, 8% on 5 values (mark 15%); d33 in wurtzite alloys other than AlScN, 57% on 4 values (mark 30%), which misses; their gain in d33, 37% on 6 changes with doping (mark 50%); wurtzites' optical permittivity, 12% on 11 values (mark 10%) and 37% on 5 changes with doping (mark 50%), which misses.", "For ZnO and its alloys alone, the sizes were off by these amounts: static permittivity +12 to +18% (2 values); constants e +9 to +43% (3 values); constants d +71 to +122% (2 values); stiffness −19 to +14% (5 values); optical permittivity +13 to +20% (7 values).", "Most alloys' measured values are films' or resonators', and laboratories differ by up to about half, so that error may not all be the method's. Strained films, GaN's piezoelectric constants and hosts other than AlN, GaN and ZnO weren't checked against measurements.", "Against denser k-meshes, in three alloys, the semilocal permittivities, stiffnesses and e33 moved by 0.2% at most, and the shears' e by under 2%.", "In 8 polar cells VASP, along our DFT code's patterns of shifts, differed on average by 12.6% in the ions' part of ε33, 1.2% in e33 and 0.3% in C33.", "In 12 nitride alloys, the standard deviation between two or three quasi-random arrangements was 0 to 8% in e33, 1 to 12% in d33f and 0 to 5% in ε33."], "phases": {"wurtzite": {"static_permittivity_33": {"r²SCAN+rVV10": 10.2, "r²SCAN": 10.36, "PBEsol": 11.22, "LDA": 10.55, "HSE06": 9.93}, "static_permittivity_11": {"r²SCAN+rVV10": 9.07, "r²SCAN": 9.16, "PBEsol": 9.94, "LDA": 9.41, "HSE06": 8.59}, "optical_permittivity_33": {"r²SCAN+rVV10": 4.19, "r²SCAN": 4.14, "PBEsol": 4.78, "LDA": 4.68, "HSE06": 3.67}, "optical_permittivity_11": {"r²SCAN+rVV10": 4.16, "r²SCAN": 4.12, "PBEsol": 4.73, "LDA": 4.63, "HSE06": 3.65}, "e33_C_per_m2": {"r²SCAN+rVV10": 1.35, "r²SCAN": 1.3, "PBEsol": 1.29, "LDA": 1.36, "HSE06": 1.23}, "e31_C_per_m2": {"r²SCAN+rVV10": -0.66, "r²SCAN": -0.64, "PBEsol": -0.63, "LDA": -0.67, "HSE06": -0.59}, "e15_C_per_m2": {"r²SCAN+rVV10": -0.51, "r²SCAN": -0.48, "PBEsol": -0.47, "LDA": -0.51, "HSE06": -0.43}, "d33_pm_per_V": {"r²SCAN+rVV10": 19.8, "r²SCAN": 18.2, "PBEsol": 18.7, "LDA": 18.8, "HSE06": 15.9}, "d31_pm_per_V": {"r²SCAN+rVV10": -9.4, "r²SCAN": -8.7, "PBEsol": -8.9, "LDA": -9.0, "HSE06": -7.5}, "d15_pm_per_V": {"r²SCAN+rVV10": -16.7, "r²SCAN": -15.2, "PBEsol": -15.5, "LDA": -16.0, "HSE06": -12.1}, "d33f_pm_per_V": {"r²SCAN+rVV10": 8.33, "r²SCAN": 7.95, "PBEsol": 8.13, "LDA": 7.84, "HSE06": 7.46}, "e31f_C_per_m2": {"r²SCAN+rVV10": -1.49, "r²SCAN": -1.4, "PBEsol": -1.4, "LDA": -1.5, "HSE06": -1.27}, "thickness_coupling_kt2_percent": {"r²SCAN+rVV10": 11.1, "r²SCAN": 10.1, "PBEsol": 9.6, "LDA": 10.2, "HSE06": 9.4}, "C33_GPa": {"r²SCAN+rVV10": 163, "r²SCAN": 163, "PBEsol": 159, "LDA": 173, "HSE06": 165}, "C11_GPa": {"r²SCAN+rVV10": 167, "r²SCAN": 167, "PBEsol": 164, "LDA": 178, "HSE06": 171}, "C12_GPa": {"r²SCAN+rVV10": 112, "r²SCAN": 108, "PBEsol": 104, "LDA": 117, "HSE06": 102}, "C13_GPa": {"r²SCAN+rVV10": 99, "r²SCAN": 96, "PBEsol": 94, "LDA": 105, "HSE06": 92}, "C44_GPa": {"r²SCAN+rVV10": 31, "r²SCAN": 32, "PBEsol": 30, "LDA": 32, "HSE06": 36}, "sound_speed_along_c_km_per_s": {"r²SCAN+rVV10": 5.76, "r²SCAN": 5.77, "PBEsol": 5.66, "LDA": 5.81, "HSE06": 5.8}, "gap_eV": {"r²SCAN+rVV10": 1.57, "r²SCAN": 1.61, "PBEsol": 1.11, "LDA": 1.19, "HSE06": 2.84}, "lattice_constants_A": {"r²SCAN+rVV10": [3.343, 5.294], "r²SCAN": [3.355, 5.313], "PBEsol": [3.346, 5.307], "LDA": [3.302, 5.241], "HSE06": [3.367, 5.329]}, "what_explains_them_in_r²SCAN+rVV10": {"c_over_a": 1.584, "mean_u": 0.3849, "least_and_most_buckling_of_a_column_A": [0.17, 0.74], "volume_per_cation_site_A3": 25.61, "density_g_per_cm3": 5.516, "by_element": {"Zn": {"coordination": 4.0, "bond_A": 1.979, "bader_charge_e": 1.27, "born_charge_11_33_e": [2.06, 2.08], "shift_against_O_pm_per_MV_per_cm": 0.36, "shift_against_O_pm_per_percent_of_strain": 1.11}, "Sr": {"coordination": 4.1, "bond_A": 2.363, "bader_charge_e": 1.55, "born_charge_11_33_e": [2.39, 2.47], "shift_against_O_pm_per_MV_per_cm": 0.54, "shift_against_O_pm_per_percent_of_strain": 3.0}, "O": {"coordination": 3.6, "bond_A": 1.993, "bader_charge_e": -1.32, "born_charge_11_33_e": [-2.12, -2.15]}}, "largest_shear_stress_that_the_held_shape_leaves_GPa": 0.4, "effective_polar_frequency_11_33_per_cm": [368, 338], "ions'_part_of_the_permittivity_33": {"linear": 6.01, "between fields of ±1 MV/cm": 6.01}, "with_the_ions_clamped": {"e33_C_per_m2": -0.6, "C33_GPa": 263}, "ions'_part_of_e33_C_per_m2": {"linear": 1.96, "between strains of ±0.5%": 1.96}}}}, "changes": {"from": "ZnO, stress-free", "the wurtzite phase's static permittivity along c": {"r²SCAN+rVV10": 0.68, "r²SCAN": 0.71, "PBEsol": 0.36, "LDA": 0.44, "HSE06": 0.89, "methods_agree_on_the_sign": "yes"}, "the wurtzite phase's e33, in C/m²": {"r²SCAN+rVV10": 0.02, "r²SCAN": 0.04, "PBEsol": 0.04, "LDA": 0.04, "HSE06": 0.07, "methods_agree_on_the_sign": "yes"}, "the wurtzite phase's d33 with its plane clamped, in pm/V": {"r²SCAN+rVV10": 2.38, "r²SCAN": 2.24, "PBEsol": 2.38, "LDA": 2.33, "HSE06": 2.16, "methods_agree_on_the_sign": "yes"}, "the wurtzite phase's thickness coupling kt², in %": {"r²SCAN+rVV10": 2.5, "r²SCAN": 2.3, "PBEsol": 2.7, "LDA": 2.7, "HSE06": 2.3, "methods_agree_on_the_sign": "yes"}, "the wurtzite phase's C33, in GPa": {"r²SCAN+rVV10": -60, "r²SCAN": -58, "PBEsol": -58, "LDA": -66, "HSE06": -54, "methods_agree_on_the_sign": "yes"}}, "r²SCAN+rVV10_structure_of_the_wurtzite_phase": {"cell_A": [[10.028, 0.0, 0.0], [0.0, 11.58, 0.0], [0.0, 0.0, 10.587]], "fractional_positions": {"Zn": "0.0029 0.0019 0.9974; 0.1595 0.2449 0.9942; 0.9940 0.1620 0.2461; 0.1654 0.4071 0.2375; 0.9904 0.9993 0.4981; 0.1454 0.2529 0.4968; 0.9941 0.1665 0.7483; 0.1669 0.4025 0.7555; 0.0124 0.5062 0.9924; 0.1563 0.7577 0.0003; 0.0022 0.6801 0.2481; 0.1586 0.9321 0.2439; 0.9950 0.5045 0.5128; 0.1505 0.7592 0.4999; 0.9915 0.6667 0.7477; 0.1508 0.9223 0.7557; 0.3272 0.0007 0.0042; 0.4959 0.2530 0.0099; 0.3262 0.1823 0.2420; 0.5211 0.3986 0.2466; 0.5104 0.2433 0.4881; 0.3243 0.1558 0.7558; 0.3302 0.4894 0.0177; 0.4928 0.7530 0.9952; 0.4990 0.9315 0.2538; 0.5045 0.7532 0.5160; 0.4963 0.9211 0.7507; 0.8300 0.2564 0.9875; 0.6742 0.1592 0.2593; 0.6747 0.9914 0.5017; 0.8324 0.2478 0.5101; 0.6683 0.1560 0.7350; 0.8477 0.4195 0.7538; 0.6702 0.5026 0.0015; 0.8450 0.7507 0.9925; 0.8438 0.9203 0.2555; 0.6786 0.5026 0.5190; 0.8338 0.7472 0.5087; 0.6743 0.6736 0.7591; 0.8425 0.9131 0.7427", "Sr": "0.3311 0.0173 0.4928; 0.5228 0.3839 0.7574; 0.3176 0.6707 0.2415; 0.3294 0.4742 0.4745; 0.3188 0.6654 0.7495; 0.6713 0.0086 0.9949; 0.8630 0.4105 0.2571; 0.6666 0.6812 0.2507", "O": "0.9951 0.0063 0.1834; 0.1531 0.2459 0.1814; 0.9896 0.1626 0.4363; 0.1143 0.4034 0.4181; 0.9950 0.0076 0.6846; 0.1615 0.2402 0.6867; 0.9943 0.1665 0.9355; 0.1695 0.4101 0.9442; 0.0421 0.5266 0.1752; 0.1406 0.7786 0.1806; 0.9932 0.6630 0.4375; 0.1407 0.9144 0.4280; 0.0125 0.5006 0.6992; 0.1294 0.7691 0.6832; 0.0054 0.6665 0.9327; 0.1657 0.9209 0.9431; 0.3295 0.0136 0.2004; 0.5080 0.2338 0.1935; 0.3250 0.2170 0.4247; 0.5458 0.4017 0.4382; 0.3221 0.9914 0.7120; 0.4906 0.1974 0.6656; 0.3323 0.1690 0.9446; 0.4986 0.4198 0.9729; 0.3439 0.4661 0.2111; 0.4901 0.7847 0.1742; 0.3278 0.6847 0.4760; 0.5198 0.9072 0.4390; 0.3264 0.4708 0.6938; 0.5200 0.7604 0.7010; 0.3235 0.6589 0.9827; 0.4755 0.9119 0.9347; 0.6735 0.9965 0.2163; 0.8285 0.2245 0.1719; 0.6764 0.1574 0.4467; 0.8357 0.4132 0.4787; 0.6720 0.9920 0.6961; 0.8298 0.2521 0.6978; 0.6566 0.2036 0.9156; 0.8427 0.4238 0.9466; 0.6653 0.4902 0.1842; 0.8562 0.7677 0.1766; 0.6663 0.6643 0.4716; 0.8348 0.9079 0.4436; 0.6936 0.5132 0.7056; 0.8341 0.7510 0.6935; 0.6678 0.6718 0.9524; 0.8601 0.9076 0.9264"}}, "run_times": ["one phase's search with PET-MAD, and its r²SCAN+rVV10 relaxations in our DFT code, 2 runs (96 atoms): 127 to 145 s each on 8 vCPUs (Intel Xeon).", "r²SCAN+rVV10 relaxations and responses to fields and strains, for 1 phase, in our DFT code (96 atoms): 3,338 s on 16 vCPUs (AMD EPYC).", "the phases relaxed again in r²SCAN, in our DFT code, with steps from PET-MAD (96 atoms): 73 s on 8 vCPUs (Intel Xeon).", "r²SCAN relaxations and responses to fields and strains, for 1 phase, in our DFT code (96 atoms): 5,863 s on 16 vCPUs (Intel Xeon).", "the phases relaxed again in PBEsol, in our DFT code, with steps from PET-MAD (96 atoms): 48 s on 8 vCPUs (Intel Xeon).", "PBEsol relaxations and responses to fields and strains, for 1 phase, in our DFT code (96 atoms): 2,534 s on 16 vCPUs (AMD EPYC).", "the phases relaxed again in LDA, in our DFT code, with steps from PET-MAD (96 atoms): 40 s on 8 vCPUs (AMD EPYC).", "LDA relaxations and responses to fields and strains, for 1 phase, in our DFT code (96 atoms): 3,516 s on 16 vCPUs (Intel Xeon).", "HSE06 relaxations and responses to fields and strains, for 1 phase, in our DFT code (96 atoms): 15,123 s on 16 vCPUs (Intel Xeon)."]}